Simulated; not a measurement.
{"formula": "BiIrBr6", "space_group": "C2", "property": "Mössbauer parameters", "of": {"nucleus": "193Ir"}, "method": {"name": "r²SCAN+rVV10", "program": "dft", "known_error": "These runs use's own PAW data, which differ from the ground state's."}, "notes": ["Spin–orbit coupling is left out, which can move the gradients at and beside Bi and Ir. In our tests it moved some heavy elements' by next to nothing, and Bi's in Bi₂Se₃ by over half.", "Where the asymmetry is near 1, the signs and Vzz's axis say little.", "The remaining notes are on the crystal's structure and ground state.", "Without spin–orbit coupling, the gap in r²SCAN+rVV10 of a compound of Pb, Bi or Po can be far wider than the real one, as it is in PbTe and Bi₂Te₃.", "With spin–orbit coupling a gap in r²SCAN+rVV10 is usually too narrow, so it needn't be nearer the real one than the gap without."], "values": {"sites": {"Ir": {"isomer_shift_mm_per_s": -1.98, "quadrupole_splitting_mm_per_s": 0.39, "Vzz_1e21_V_per_m2": 2.17, "asymmetry": 0.99}}}, "structure": {"cell": {"a": 6.816, "b": 11.82, "c": 6.546, "beta": 109.99}, "sites": [["Bi", "2a", 0, 0, 0], ["Ir", "2a", 0, 0.3323, 0], ["Br", "4c", 0.2204, 0.3286, 0.7634], ["Br", "4c", 0.2301, 0.1874, 0.2487], ["Br", "4c", 0.2221, 0.4811, 0.2448]], "relaxed_in": "r²SCAN+rVV10", "starting_structure": "a calculated one from the Open Quantum Materials Database"}, "ground_state": {"method": "r²SCAN+rVV10", "program": "dft", "energy_above_hull_meV_per_atom": 34, "magnetic_order": "none"}, "notes_on_the_results": {"notes": ["The parameters are for atoms at rest. Velocities are for the γ ray of 73 keV. The splitting has the sign of eQVzz, for the ground level's tabulated quadrupole moment Q of +751 mb (Stone, IAEA, INDC(NDS)-0833, 2021).", "At Ir the asymmetry is so near 1 that the quadrupole splitting and Vzz have no sign.", "By Löwdin's projections in the DFT code, Ir's d orbitals hold 7.80 electrons, and dxy + dx²−y² − (dxz + dyz)/2 − dz² is −0.02, with z along the axis of Vzz. These counts move charge from anions to cations, so they compare only between sites with like neighbours, and to about 0.03 electron. A positive imbalance makes Vzz more positive, but uneven p orbitals, which aren't counted, often outweigh it.", "The isomer shift is against Ir metal, from the density at the nucleus by a straight line that is fitted to the measured shifts of 7 sites. So few sites make the known error itself unsure, and five of them are complex ions, which we calculated in salts of our own choice."]}, "run_times": {"this_property": ["r²SCAN+rVV10 single point with electric field gradients (8 atoms, 180 k-points): 17 s on 4 vCPUs (Intel Xeon).", "r²SCAN+rVV10 single point (8 atoms, 180 k-points): 36 s on 4 vCPUs (Intel Xeon).", "Together these used 3.5 vCPU-minutes."]}}